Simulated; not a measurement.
{"formula": "YZnPO", "space_group": "R-3m", "property": "infrared spectrum", "method": {"name": "r²SCAN, from the harmonic vibrations at Γ and the Born charges", "program": "dft", "known_error": "In our tests of r²SCAN on 200 measured infrared and Raman lines of 41 crystals, half of the frequencies were within 1.6% and nine in ten within 7%, soft ones worst, but no intensity was compared with a measurement."}, "notes": ["By symmetry, the optical modes are 4A1g + 4Eg, seen in Raman spectra alone; and 3A2u + 3Eu, seen in infrared spectra alone.", "Only a few kinds of bond are examined in naming a mode's motion, so it may also stretch others.", "The lines are at their harmonic, transverse frequencies. Stability away from Γ wasn't calculated. Intensities are areas, averaged over directions and for a mole of the formula as it's written. A relative one has the largest as 100, and is null where symmetry forbids the line. Brackets give the direction of the field that is absorbed. Only the main shares of the kinetic energy are given.", "The remaining notes are on the crystal's structure and ground state.", "The gap in r²SCAN is typically 20 to 30% too narrow, by our tests."], "caution": "The crystal's structure or ground state is in some doubt; see the notes after the results.", "values": {"infrared_active_lines": 6, "strongest_line_cm-1": 294, "its_intensity_km_per_mol": 984, "total_intensity_km_per_mol": 3273, "highest_polar_longitudinal_frequency_cm-1": 578, "lines": [{"frequency_cm-1": 86, "symmetry": "Eg", "relative_intensity": null, "raman_active": true, "kinetic_energy": "Zn 62%, P 25%"}, {"frequency_cm-1": 97, "symmetry": "Eu (⊥ c)", "relative_intensity": 3, "raman_active": false, "kinetic_energy": "Y 43%, Zn 42%"}, {"frequency_cm-1": 136, "symmetry": "A1g", "relative_intensity": null, "raman_active": true, "kinetic_energy": "Zn 99%"}, {"frequency_cm-1": 137, "symmetry": "Eg", "relative_intensity": null, "raman_active": true, "kinetic_energy": "Y 85%"}, {"frequency_cm-1": 151, "symmetry": "A2u (∥ c)", "relative_intensity": 2, "raman_active": false, "kinetic_energy": "Zn 48%, Y 42%"}, {"frequency_cm-1": 231, "symmetry": "A2u (∥ c)", "relative_intensity": 70, "raman_active": false, "kinetic_energy": "P 68%, Zn 18%", "motion": "stretches Zn–P"}, {"frequency_cm-1": 233, "symmetry": "A1g", "relative_intensity": null, "raman_active": true, "kinetic_energy": "Y 83%, P 15%"}, {"frequency_cm-1": 294, "symmetry": "Eu (⊥ c)", "relative_intensity": 100, "raman_active": false, "kinetic_energy": "P 70%, Zn 25%", "motion": "stretches Zn–P"}, {"frequency_cm-1": 305, "symmetry": "Eg", "relative_intensity": null, "raman_active": true, "kinetic_energy": "P 73%, Zn 26%", "motion": "stretches Zn–P"}, {"frequency_cm-1": 332, "symmetry": "A1g", "relative_intensity": null, "raman_active": true, "kinetic_energy": "P 85%, Y 15%", "motion": "stretches Zn–P"}, {"frequency_cm-1": 333, "symmetry": "Eu (⊥ c)", "relative_intensity": 79, "raman_active": false, "kinetic_energy": "O 84%", "motion": "stretches Y–O"}, {"frequency_cm-1": 399, "symmetry": "Eg", "relative_intensity": null, "raman_active": true, "kinetic_energy": "O 97%", "motion": "stretches Y–O"}, {"frequency_cm-1": 464, "symmetry": "A1g", "relative_intensity": null, "raman_active": true, "kinetic_energy": "O 99%", "motion": "stretches Y–O"}, {"frequency_cm-1": 468, "symmetry": "A2u (∥ c)", "relative_intensity": 78, "raman_active": false, "kinetic_energy": "O 80%", "motion": "stretches Y–O"}]}, "structure": {"cell": {"a": 3.875, "c": 30.299}, "sites": [["Y", "6c", 0, 0, 0.1203], ["Zn", "6c", 0, 0, 0.3037], ["P", "6c", 0, 0, 0.3877], ["O", "6c", 0, 0, 0.1945]], "relaxed_in": "r²SCAN", "starting_structure": "a calculated one from the Materials Project"}, "ground_state": {"method": "r²SCAN", "program": "dft", "energy_above_hull_meV_per_atom": 0, "magnetic_order": "none"}, "notes_on_the_results": {"notes": ["The Born charges, as means over directions and each element's atoms, are 4.23 for Y, 1.63 for Zn, −2.75 for P and −3.10 for O. A line's dipole needn't follow from the mean Born charges, since their principal values run from 1.22 to 1.83 for Zn and from −3.97 to −2.67 for O.", "The remaining notes are on the crystal's structure and ground state.", "Learned potentials relaxed some other structures of this formula and put them higher, and DFT didn't calculate them, so one may still be lower."]}, "run_times": {"this_property": ["r²SCAN DFPT Γ-point phonons, permittivity and Born charges with their ground state (8 atoms, 121 k-points, further k-points of its own for the field's response): 25 s on 16 vCPUs (AMD EPYC)."]}}